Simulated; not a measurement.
{"formula": "La2Rh2Cu", "space_group": "Immm", "property": "relaxed structure and formation energy", "method": {"name": "r²SCAN", "program": "dft", "known_error": "On alloys and other crystals with few anions or none in our tests, it missed measured formation enthalpies by 0.05 eV per atom and volumes by 1.5% on average. Its competing phases and elements may have used any of our builds. Put on one zero, their energies agreed within 0.13 meV per atom in nine of ten, but about one magnetic run in fifty ended in another state."}, "notes": ["A learned potential took the relaxation's first steps, and DFT finished it. No distortion of lower symmetry was looked for, except any that an order of spins or orbitals brings, so the crystal may be unstable against one.", "The hull is built from a list of measured and predicted phases of these elements, in the same method. Most of those were relaxed by a learned potential and then loosely by DFT, which in a few left the potential's cell as it was.", "In our tests the cohesive energies of 22 transition metals missed by 0.4 eV per atom on average, and a compound carries its elements' errors in proportion.", "The states at the Fermi level are averaged over about 0.1 eV.", "The formation energy is relative to double hcp La, fcc Rh and fcc Cu.", "Our list of phases has no other structure of this formula, so none was compared."], "structure": {"cell": {"a": 4.337, "b": 5.856, "c": 8.356}, "sites": [["La", "4i", 0, 0, 0.2995], ["Rh", "4g", 0, 0.2486, 0], ["Cu", "2b", 0, 0.5, 0.5]], "relaxed_in": "r²SCAN", "before_relaxation": {"source": "a guess, made by putting other elements into a known structure and scaling its cell", "space_group": "Immm", "cell": {"a": 4.317, "b": 5.813, "c": 8.525}, "sites": [["La", "4i", 0, 0, 0.302], ["Rh", "4g", 0, 0.2523, 0], ["Cu", "2b", 0, 0.5, 0.5]]}}, "values": {"formation_energy_eV_per_atom": -0.609, "energy_above_hull_meV_per_atom": 52, "cohesive_energy_eV_per_atom": 5.14, "band_gap_eV": 0.0, "states_at_fermi_level_per_eV_per_atom": 0.6, "unenhanced_sommerfeld_coefficient_mJ_per_K2_per_mol_of_atoms": 1.4, "density_g_per_cm3": 8.56, "volume_Å3_per_atom": 21.22, "magnetic_order": "none", "dimensions_of_bonding": 3, "is_polar": false, "nearest_neighbours_Å": {"Rh–Cu": 2.61, "La–Rh": 2.9}, "neighbours": {"La": "6 Rh (2 at 2.90 and 4 at 3.11 Å), 4 Cu (2 at 3.31 and 2 at 3.37 Å) and 5 La (1 at 3.35 and 4 at 3.74 Å)", "Rh": "2 Cu at 2.61 Å (112° apart), 6 La (2 at 2.90 and 4 at 3.11 Å) and 2 Rh at 2.91 and 2.94 Å", "Cu": "4 Rh at 2.61 Å and 8 La (4 at 3.31 and 4 at 3.37 Å) [icosahedron]"}, "lowest_mixture_of_other_formulas": [{"formula": "LaRh", "space_group": "P6_3/mmc", "share_of_atoms": 0.7, "formation_energy_eV_per_atom": -0.812, "structure_is_from": "Alexandria"}, {"formula": "LaRhCu4", "space_group": "Cmmm", "share_of_atoms": 0.3, "formation_energy_eV_per_atom": -0.31, "structure_is_by_analogy": true}], "energy_above_that_mixture_meV_per_atom": 52}, "notes_on_the_results": {"notes": ["No lower state came from starting with parallel or opposed spins."]}, "run_times": {"relaxation_and_ground_state": ["The learned potential PET-MAD, first guess at the structure, which DFT may not use (5 atoms): 10 s on 4 vCPUs (AMD EPYC).", "r²SCAN single point, 10 runs: from 7 s (5 atoms, 288 k-points, light settings) to 28 s (10 atoms, 144 k-points, spin-polarised, light settings) on 4 vCPUs (AMD EPYC), summing to 2.4 min.", "r²SCAN single point, 2 runs (10 atoms, spin-polarised, light settings): 9 s (144 k-points) and 15 s (180 k-points) on 16 vCPUs (AMD EPYC).", "r²SCAN relaxation (5 atoms, 500 k-points, 5 steps): 17 s on 4 vCPUs (AMD EPYC).", "r²SCAN single point with band energies (5 atoms, 576 k-points, bands at 348 k-points): 8 s on 16 vCPUs (AMD EPYC).", "Together these used 20 vCPU-minutes."]}}